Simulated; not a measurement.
{"formula": "SrCu(SeO4)2", "space_group": "P-1", "property": "magnetic ground state among collinear orders", "method": {"name": "r²SCAN", "program": "dft", "known_error": "On insulators without a U in our tests, it told rightly whether a magnet has a net moment or is an antiferromagnet in 124 of 135, missed measured ordered moments by 0.4 μB on average, and gave an order to 9 of 22 that really have none. Its competing phases and elements may have used any of our builds. Put on one zero, their energies agreed within 0.13 meV per atom in nine of ten, but about one magnetic run in fifty ended in another state."}, "notes": ["The moments are spins alone, and a site's is that within a sphere whose radius is about 0.4 of its atom's shortest bond.", "A label such as O4 counts that element's sites, in the structure's order."], "caution": "Some of these results are doubtful; see the notes after them.", "values": {"magnetic_order": "antiferromagnetic", "kind_of_order_is_decided_in_this_method": false, "net_moment_μB_per_formula_unit": 0.0, "site_moments_μB": {"Cu": [0.72, -0.72], "O4": [0.05, -0.05], "O1": [0.05, -0.05]}, "list_of_orders_from_another_structure_or_filling": [{"order": "the ground state's order (spins opposed in none of the Cu–Cu pairs at 4.88 Å, all at 4.91 Å and none at 7.77 Å)", "energy_meV_per_magnetic_atom": -0.5}, {"order": "spins opposed in none of the Cu–Cu pairs at 4.88 Å, all at 4.91 Å and all at 7.77 Å", "energy_meV_per_magnetic_atom": -0.4}, {"order": "parallel spins", "energy_meV_per_magnetic_atom": 0}, {"order": "spins opposed in none of the Cu–Cu pairs at 4.88 Å, none at 4.91 Å and all at 7.77 Å", "energy_meV_per_magnetic_atom": 0.0}, {"order": "spins opposed in all of the Cu–Cu pairs at 4.88 Å, none at 4.91 Å and none at 7.77 Å", "energy_meV_per_magnetic_atom": 0.4}]}, "structure": {"cell": {"a": 4.877, "b": 4.908, "c": 7.768, "alpha": 75.76, "beta": 71.83, "gamma": 61.83}, "sites": [["Sr", "1a", 0, 0, 0], ["Cu", "1h", 0.5, 0.5, 0.5], ["Se", "2i", 0.2239, 0.2593, 0.2661], ["O", "2i", 0.121, 0.4463, 0.6602], ["O", "2i", 0.2011, 0.9265, 0.3131], ["O", "2i", 0.3082, 0.3331, 0.0416], ["O", "2i", 0.4719, 0.7583, 0.6706]], "relaxed_in": "r²SCAN", "starting_structure": "a calculated one from the Alexandria database"}, "ground_state": {"method": "r²SCAN", "program": "dft", "energy_above_hull_meV_per_atom": 65}, "notes_on_the_results": {"notes": ["By their coarse meshes of k-points, the list's energies can be several meV off.", "The runs in the list of orders had another structure, spin state or filling of the orbitals than the ground state, so their energies don't measure the coupling of its spins.", "The crystal's relaxation began in space group R-3 with 12 atoms in the primitive cell, and didn't keep that symmetry.", "The magnetic order is undecided, since the lowest states are too close to rank with confidence. One of them has a net moment of 1.0 μB per formula unit, and the values are for another. Spins are parallel out to 4.88 Å, and opposed in all of the Cu–Cu pairs at 4.91 Å and in all at 5.03 Å. The spins form alternating (010) layers, 4.3 Å apart.", "This is the lowest state found from 13 collinear starts. The list's distances and energies, per Cu, are from rougher runs with fewer k-points, on one structure close to the final one. With the two compared states relaxed and with the full k-points, this state lies 0.4 meV per Cu below parallel spins. In the rougher runs, an opposed order at −0.5 meV per Cu has a gap in r²SCAN that is 0.13 eV wider than parallel spins'. The list leaves out further states, from +0.7 up.", "The starting structure's symmetry leaves electrons in a partly filled degenerate level, so strains that split it were tried too, and led to this state.", "Parallel spins gain 299 meV per Cu on leaving the crystal's symmetry, under which the electrons share a degenerate level's orbitals equally. That comes from filling some of those orbitals rather than others, together with the distortion, and mostly from the filling if the atoms hardly move. The comparison of the orders allows for it.", "Without a U, the gap in r²SCAN of a compound with moments on an open d shell can be several times too narrow."]}}